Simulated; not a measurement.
{"formula": "MgAl2SnO6", "space_group": "R3", "property": "refractive index and optical absorption", "method": {"name": "r²SCAN by independent particles, moved to HSE06's gap, without excitons, local fields, phonons or spin–orbit coupling", "program": "dft", "known_error": "In our tests on 54 crystals with direct gaps over 1.2 eV, it missed the refractive index measured below the gap by 3% on average, while Abbe numbers were about a quarter too high, and absorption near the edge was often only half the measured."}, "notes": ["The remaining notes are on the crystal's structure and ground state.", "The gap in r²SCAN is typically 20 to 30% too narrow, by our tests."], "values": {"refractive_index_at_long_wavelengths": 1.8, "electronic_permittivity": 3.23, "refractive_index_at_589_nm": 1.82, "refractive_index_at_589_nm_by_polarisation": {"across c": 1.83, "along c": 1.79}, "birefringence_at_long_wavelengths": 0.035, "birefringence_at_589_nm": 0.037, "abbe_number": 55, "onset_of_direct_absorption_at_1_per_μm_eV": 5.26, "onset_above_band_gap_eV": 0.1, "onset_of_direct_absorption_at_10_per_μm_eV": 5.91, "direct_absorption_at_589_nm_per_μm": 0, "efficiency_of_an_ideal_solar_cell_0.5_μm_thick_by_direct_absorption_percent": 0.0}, "structure": {"cell": {"a": 5.011, "c": 13.394}, "sites": [["Mg", "3a", 0, 0, 0], ["Al", "3a", 0, 0, 0.2129], ["Al", "3a", 0, 0, 0.7097], ["Sn", "3a", 0, 0, 0.5016], ["O", "9b", 0.049, 0.3479, 0.7794], ["O", "9b", 0.0532, 0.704, 0.279]], "relaxed_in": "r²SCAN", "starting_structure": "a calculated one from the Alexandria database"}, "ground_state": {"method": "r²SCAN", "program": "dft", "energy_above_hull_meV_per_atom": 69, "magnetic_order": "none"}, "notes_on_the_results": {"notes": ["Every transition is moved up by 1.03 eV, which makes the least direct gap 5.22 eV, as in HSE06. The band gap in HSE06 is 5.16 eV, and without phonons nothing is absorbed between the two.", "The transition across r²SCAN's least direct gap, at Γ, is allowed: its Kane energy 2|p|²/m is 2.04 eV, as a mean over polarisations (3.1 across c and 0.00 along c). That is summed over the 2 transitions within about 0.03 eV of the lowest. Another strong transition lies only 0.12 eV higher, and isn't counted.", "Some polarisation reaches 1 per μm at 5.24 eV, and at 5.34 eV all of them do, a spread of 0.09 eV. By axis, it is first reached at 5.24 eV across c and 5.34 eV along c.", "Up to 12 eV, the mean ε₂, smoothed by 0.1 eV, has peaks of 1.7 at 7.5 eV, 1.5 at 9.0 eV, 3.6 at 10.6 eV and 4.0 at 11.4 eV.", "The onsets share the error of HSE06's gap. In our tests on crystals other than halides to which it gave 4 to 6 eV, HSE06 missed 14 measured band gaps by 0.4 eV on average, nearly always too narrow, and 28 edges of absorption by as much, either way."]}, "run_times": {"this_property": ["HSE06 single point with band energies (10 atoms, 4×4×4 k-mesh, bands at 1 k-point): 10 s on 16 vCPUs (AMD EPYC).", "r²SCAN single point with independent-particle optics (10 atoms, 196 k-points, 58 bands, k·p interpolation between the k-points): 28 s on 4 vCPUs (AMD EPYC).", "r²SCAN single point with independent-particle optics (10 atoms, 196 k-points, 1 k-point for the optics, 16 empty bands): 10 s on 4 vCPUs (AMD EPYC).", "Together these used 5.2 vCPU-minutes."]}}